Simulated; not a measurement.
{"material": "amorphous SiO₂/largely crystalline HfO₂ with an oxide layer of 75% Al and 25% Nb", "family": "dipole layers between amorphous silica and largely crystalline hafnia", "design": {"dopant": "Nb", "codopant": "Al", "share": 75}, "added_cations_1e14_per_cm2": {"Al": 5.44, "Nb": 1.81}, "method": "Learned potentials made this structure. NEP89 quenched the two films, and PET-MAD relaxed them, and then, with every mass set to 25 u, melted the middle of the stack at 5000 K, held it at 3200 K for 4.5 ps, cooled it to 1400 K in 9 ps and then to 100 K, and relaxed it. r²SCAN at 500 eV (PAW, Γ point, dipole correction) then relaxed it for up to 12 steps, towards 0.12 eV/Å. Atoms tagged 0 stayed where the potentials put them, and those tagged 2 moved as one body. The undoped stacks' and crystalline oxides' values were calculated beforehand in the DFT code, with the same PAW files. A threshold shift is the vacuum step of a blank, which is the same stack with a layer of HfO₂, less this stack's.", "check_against_measurements": "This method missed its check: for six elements, differences between mean shifts were 0.32 V off, where 0.25 was allowed and predicting no change gives 0.44. That supports a large change's direction, and not its size. The other quantities are unchecked. Measured with Al alone, in other stacks: +40 mV for each 10¹⁴/cm² (Suarez-Segovia et al., IEEE Electron Device Letters), and +0.12 V for 0.56 nm of its oxide (Zheng et al., IEEE Transactions on Electron Devices, 2022). No measured shift was compared for Nb.", "limits": "There is no silicon channel, gate metal or fixed charge, and the layer was put at the interface by hand. The potentials have no explicit long-range electrostatics. PET-MAD's energies favour large dipoles more than r²SCAN's do, so it probably exaggerates differences between layers. The slab's free faces can set its gap. The melt's height is fixed by an assumed volume for each oxide, which the added thickness mostly repeats.", "note": "This is one small glass. Its step scatters from glass to glass by 0.6 to 1.2 V, depending on the layer, so only the mean of many is a prediction. A state's shares are as the DFT code divides it among the atoms, and another division would give other shares.", "zero_of_the_shifts": "The blank only adds HfO₂ to HfO₂, which should shift nothing, yet its vacuum step lies 0.26 ± 0.05 V from that of the stack with no layer, for an unknown cause. So the zero of these shifts is unsure by about that much, and those from the blank were mostly more negative than the measured ones.", "threshold_shift_of_all_cells_V": {"mean": 0.291, "standard_error": 0.074, "cells": 128, "mean_from_the_stack_with_no_layer": 0.556}, "r2SCAN": {"vacuum_step_hafnia_less_silica_eV": -3.639, "slab_gap_eV": 2.085, "highest_filled_state_shares": {"O": 0.96, "Si": 0.03, "Hf": 0.0, "Al": 0.01, "Nb": 0.0}, "lowest_empty_state_shares": {"O": 0.31, "Si": 0.0, "Hf": 0.02, "Al": 0.01, "Nb": 0.65}, "threshold_shift_V": 2.349, "largest_force_left_eV_per_angstrom": 0.107, "dopants": {"Al": {"effective_coordination_number": 4.07, "oxygen_bond_angstrom": 1.769, "share_of_its_oxygens_on_Si": 0.52, "share_of_its_oxygens_on_Hf": 0.39}, "Nb": {"effective_coordination_number": 4.85, "oxygen_bond_angstrom": 1.964, "share_of_its_oxygens_on_Si": 0.36, "share_of_its_oxygens_on_Hf": 0.55}}, "Si_O_Si_bridges": 39, "oxygens_on_one_Si": 17, "O_O_bonds": 0}, "structure_from_the_learned_potentials": {"cell_angstrom": [10.5, 10.5, 29.0], "elements": "O Si O Si O O O Si Si Si Si O O O O O O O Si O O O O O O O O Si Si O O O Si Si Si Si O O O O O Si O Si Si O O Si O O O Si Si Si O O Si O O O O O O O O O O Si Si O O Si O O O Hf Hf O O O O Hf Hf O O Hf O O O Hf Hf O Hf O O O O O O Hf Hf Hf O Hf Hf O O O O O O O O O Hf Hf Hf O O O O Hf Hf O O O Hf O O Hf O Hf Hf O Hf O O O O Hf O O O O O Al Nb O O O O O O Al O O Al Al O Al O O O Al Nb O", "tags": "0001110010001000011100110010001011000011000011100001111111001111101111101221112211222212211111211122221112111111111222212222221111212121221222221111111111111111111111", "positions_angstrom": [[5.39, 8.342, 5.917], [2.246, 3.444, 6.0], [2.34, 6.485, 7.985], [2.077, 8.71, 11.716], [9.077, 5.275, 10.725], [6.501, 5.126, 10.946], [1.194, 2.421, 5.283], [0.856, 8.887, 6.499], [7.76, 4.49, 10.195], [4.861, 2.137, 6.615], [2.404, 6.354, 6.356], [0.125, 1.775, 7.608], [0.018, 1.607, 12.167], [1.341, 10.381, 6.062], [5.27, 7.155, 8.232], [6.27, 3.005, 6.627], [5.158, 4.375, 8.475], [3.154, 3.653, 10.052], [0.5, 0.708, 10.927], [10.31, 3.853, 14.159], [3.773, 2.955, 5.708], [7.704, 4.504, 8.511], [5.915, 9.446, 12.96], [3.831, 5.415, 11.889], [3.962, 6.274, 5.987], [1.108, 8.76, 8.097], [2.328, 7.932, 10.315], [6.443, 4.4, 7.48], [5.823, 9.786, 6.53], [7.312, 9.922, 5.941], [9.761, 10.202, 10.434], [1.628, 7.661, 5.76], [9.261, 3.518, 15.264], [6.817, 1.843, 11.027], [0.986, 2.712, 8.588], [5.941, 8.342, 9.088], [6.418, 5.698, 6.488], [5.719, 9.681, 8.159], [1.733, 10.245, 11.401], [4.249, 0.754, 14.489], [4.353, 1.982, 8.166], [0.433, 1.247, 6.104], [5.031, 0.62, 6.057], [8.786, 10.09, 6.494], [3.088, 1.784, 15.115], [5.174, 8.386, 10.519], [6.423, 10.368, 15.239], [1.553, 7.498, 8.998], [9.752, 8.802, 6.231], [9.444, 0.815, 5.642], [1.853, 4.984, 5.665], [2.68, 4.398, 11.458], [0.066, 5.26, 10.117], [4.938, 4.328, 15.117], [3.496, 8.583, 12.515], [2.292, 3.324, 12.576], [5.038, 8.331, 12.114], [5.415, 2.416, 10.439], [0.121, 3.906, 9.235], [8.699, 10.322, 8.11], [7.548, 8.498, 9.516], [7.735, 8.54, 16.292], [3.726, 3.222, 15.261], [0.2, 6.676, 9.344], [1.224, 1.636, 9.791], [2.088, 3.343, 7.599], [1.291, 5.216, 11.16], [8.344, 9.969, 9.635], [4.495, 3.133, 9.318], [6.594, 1.621, 12.611], [7.245, 0.442, 10.327], [5.295, 6.881, 6.63], [4.201, 5.735, 15.327], [7.838, 0.523, 23.713], [7.51, 9.273, 21.9], [5.451, 5.914, 19.614], [4.817, 9.239, 19.573], [9.979, 7.077, 16.005], [10.279, 0.528, 23.662], [4.981, 9.279, 21.703], [10.243, 9.973, 15.307], [2.116, 0.27, 18.304], [1.147, 4.023, 22.188], [2.587, 4.022, 23.715], [5.028, 7.528, 23.662], [8.984, 5.773, 23.288], [8.664, 4.488, 16.373], [7.838, 4.023, 23.717], [2.26, 2.273, 21.901], [0.233, 2.445, 19.436], [8.141, 6.657, 16.79], [5.957, 3.919, 16.328], [6.944, 3.546, 17.945], [6.281, 0.287, 20.146], [2.588, 0.522, 23.714], [7.014, 6.489, 15.157], [5.389, 2.204, 18.312], [0.815, 8.992, 17.956], [7.51, 2.274, 21.901], [3.732, 5.772, 23.29], [3.733, 9.271, 23.288], [6.397, 4.024, 22.19], [8.709, 10.087, 18.573], [9.821, 5.597, 19.626], [10.058, 8.965, 19.527], [2.26, 9.273, 21.9], [0.24, 1.402, 17.636], [2.69, 6.757, 17.386], [5.763, 7.084, 12.887], [1.014, 4.28, 20.087], [0.715, 0.406, 19.985], [6.208, 4.016, 20.026], [3.571, 9.358, 17.823], [8.986, 7.303, 18.926], [4.148, 2.52, 19.706], [1.147, 0.523, 22.189], [8.984, 2.274, 23.29], [10.279, 4.028, 23.659], [10.233, 2.28, 21.704], [5.696, 4.273, 13.71], [7.838, 7.523, 23.714], [1.148, 7.523, 22.186], [8.983, 9.273, 23.289], [2.588, 7.522, 23.713], [10.232, 9.282, 21.703], [10.231, 5.782, 21.703], [2.345, 6.025, 19.21], [3.577, 0.427, 19.778], [6.858, 5.71, 18.145], [10.496, 8.308, 14.372], [2.26, 5.772, 21.9], [9.278, 0.519, 16.634], [6.397, 7.523, 22.189], [3.843, 7.316, 19.658], [6.397, 0.522, 22.188], [1.777, 7.807, 15.369], [7.51, 5.772, 21.902], [10.279, 7.528, 23.659], [0.922, 7.356, 20.133], [3.733, 2.272, 23.29], [4.982, 2.279, 21.706], [5.028, 4.027, 23.661], [5.029, 0.525, 23.661], [4.981, 5.782, 21.705], [8.87, 1.998, 15.362], [0.985, 7.337, 16.972], [6.915, 8.243, 14.513], [0.9, 8.133, 12.651], [0.554, 5.871, 18.088], [7.948, 2.934, 10.66], [7.838, 1.73, 17.739], [9.113, 3.779, 19.139], [1.609, 1.701, 14.6], [0.879, 2.626, 13.278], [4.595, 8.441, 15.526], [2.222, 2.322, 18.901], [7.121, 0.429, 18.656], [5.502, 5.349, 12.35], [5.929, 9.896, 17.838], [5.833, 0.561, 13.67], [6.265, 7.696, 20.094], [3.156, 0.927, 16.581], [8.516, 8.306, 13.686], [3.368, 7.124, 15.769], [4.719, 10.106, 16.316], [3.768, 4.607, 19.337]]}, "structure_after_r2SCAN": {"cell_angstrom": [10.5, 10.5, 29.0], "elements": "O Si O Si O O O Si Si Si Si O O O O O O O Si O O O O O O O O Si Si O O O Si Si Si Si O O O O O Si O Si Si O O Si O O O Si Si Si O O Si O O O O O O O O O O Si Si O O Si O O O Hf Hf O O O O Hf Hf O O Hf O O O Hf Hf O Hf O O O O O O Hf Hf Hf O Hf Hf O O O O O O O O O Hf Hf Hf O O O O Hf Hf O O O Hf O O Hf O Hf Hf O Hf O O O O Hf O O O O O Al Nb O O O O O O Al O O Al Al O Al O O O Al Nb O", "tags": "0001110010001000011100110010001011000011000011100001111111001111101111101221112211222212211111211122221112111111111222212222221111212121221222221111111111111111111111", "positions_angstrom": [[5.39, 8.342, 5.917], [2.246, 3.444, 6.0], [2.34, 6.485, 7.985], [2.146, 8.696, 11.651], [9.08, 5.267, 10.741], [6.51, 5.129, 10.906], [1.194, 2.421, 5.283], [0.856, 8.887, 6.499], [7.775, 4.484, 10.177], [4.861, 2.137, 6.615], [2.404, 6.354, 6.356], [0.125, 1.775, 7.608], [0.02, 1.554, 12.125], [1.341, 10.381, 6.062], [5.27, 7.155, 8.232], [6.27, 3.005, 6.627], [5.158, 4.375, 8.475], [3.162, 3.633, 10.042], [0.504, 0.664, 10.88], [10.435, 3.677, 14.129], [3.773, 2.955, 5.708], [7.704, 4.504, 8.511], [6.037, 9.32, 12.898], [3.802, 5.406, 11.879], [3.962, 6.274, 5.987], [1.108, 8.76, 8.097], [2.42, 7.929, 10.261], [6.443, 4.4, 7.48], [5.823, 9.786, 6.53], [7.312, 9.922, 5.941], [9.768, 10.154, 10.418], [1.628, 7.661, 5.76], [9.348, 3.251, 15.156], [6.842, 1.833, 11.0], [0.986, 2.712, 8.588], [5.941, 8.342, 9.088], [6.418, 5.698, 6.488], [5.719, 9.681, 8.159], [1.747, 10.218, 11.376], [4.385, 0.582, 14.406], [4.353, 1.982, 8.166], [0.433, 1.247, 6.104], [5.031, 0.62, 6.057], [8.786, 10.09, 6.494], [3.168, 1.559, 15.007], [5.175, 8.354, 10.511], [6.552, 10.184, 15.167], [1.553, 7.498, 8.998], [9.752, 8.802, 6.231], [9.444, 0.815, 5.642], [1.853, 4.984, 5.665], [2.686, 4.349, 11.448], [0.072, 5.239, 10.144], [5.005, 4.076, 14.992], [3.54, 8.605, 12.509], [2.385, 3.238, 12.559], [5.06, 8.266, 12.089], [5.431, 2.425, 10.45], [0.121, 3.906, 9.235], [8.699, 10.322, 8.11], [7.546, 8.483, 9.525], [7.82, 8.278, 16.159], [3.766, 3.009, 15.222], [0.23, 6.677, 9.424], [1.235, 1.623, 9.782], [2.088, 3.343, 7.599], [1.266, 5.126, 11.22], [8.346, 9.947, 9.619], [4.509, 3.125, 9.309], [6.681, 1.552, 12.586], [7.251, 0.437, 10.292], [5.295, 6.881, 6.63], [4.371, 5.505, 15.332], [7.928, 0.166, 23.525], [7.6, 8.916, 21.712], [5.529, 5.561, 19.423], [4.897, 8.899, 19.38], [10.032, 6.753, 15.846], [10.368, 0.171, 23.474], [5.071, 8.922, 21.516], [10.35, 9.662, 15.153], [2.188, -0.08, 18.12], [1.237, 3.666, 22.001], [2.677, 3.664, 23.527], [5.118, 7.17, 23.474], [9.073, 5.416, 23.101], [8.726, 4.174, 16.288], [7.928, 3.666, 23.53], [2.35, 1.916, 21.713], [0.328, 2.086, 19.235], [8.188, 6.37, 16.6], [6.096, 3.56, 16.098], [7.031, 3.211, 17.743], [6.382, -0.041, 19.969], [2.678, 0.165, 23.527], [7.121, 6.237, 14.96], [5.44, 1.879, 18.081], [0.896, 8.628, 17.786], [7.6, 1.917, 21.714], [3.822, 5.415, 23.102], [3.823, 8.914, 23.101], [6.487, 3.667, 22.002], [8.807, 9.742, 18.401], [9.917, 5.234, 19.428], [10.147, 8.609, 19.337], [2.35, 8.916, 21.712], [0.312, 1.036, 17.462], [2.764, 6.469, 17.224], [5.735, 6.984, 12.86], [1.1, 3.936, 19.905], [0.805, 0.055, 19.816], [6.289, 3.66, 19.845], [3.649, 9.04, 17.633], [9.079, 6.949, 18.768], [4.235, 2.175, 19.501], [1.236, 0.166, 22.002], [9.074, 1.916, 23.102], [10.368, 3.671, 23.471], [10.322, 1.923, 21.517], [5.658, 4.085, 13.542], [7.928, 7.166, 23.526], [1.237, 7.166, 21.999], [9.073, 8.916, 23.101], [2.677, 7.164, 23.525], [10.321, 8.925, 21.515], [10.321, 5.425, 21.516], [2.431, 5.679, 19.008], [3.67, 0.084, 19.604], [6.911, 5.372, 17.956], [10.565, 8.004, 14.211], [2.35, 5.414, 21.712], [9.333, 0.189, 16.441], [6.487, 7.166, 22.001], [3.934, 6.972, 19.467], [6.486, 0.165, 22.0], [1.848, 7.474, 15.197], [7.6, 5.415, 21.715], [10.368, 7.171, 23.472], [1.014, 6.989, 19.953], [3.822, 1.915, 23.103], [5.072, 1.922, 21.518], [5.118, 3.67, 23.474], [5.118, 0.167, 23.473], [5.071, 5.424, 21.517], [8.984, 1.723, 15.211], [1.052, 6.975, 16.783], [7.008, 8.033, 14.364], [0.979, 8.01, 12.52], [0.645, 5.506, 17.892], [7.966, 2.932, 10.653], [7.917, 1.39, 17.58], [9.207, 3.419, 18.971], [1.702, 1.466, 14.462], [0.983, 2.486, 13.205], [4.68, 8.222, 15.355], [2.305, 1.975, 18.725], [7.226, 0.069, 18.481], [5.478, 5.262, 12.274], [6.009, 9.56, 17.69], [5.983, 0.431, 13.61], [6.352, 7.338, 19.916], [3.2, 0.634, 16.433], [8.589, 8.085, 13.517], [3.461, 6.883, 15.624], [4.808, 9.869, 16.166], [3.852, 4.258, 19.147]]}, "run_times": ["melt and quench of 2 cells with the learned potential PET-MAD, 64 runs (166 atoms): 2,433 to 7,485 s each on 4 vCPUs (AMD EPYC, Intel Xeon).", "r²SCAN relaxation, 128 runs (166 atoms): 93 to 1,123 s each on 16 vCPUs (AMD EPYC, Intel Xeon).", "HSE06 single point, 4 runs (166 atoms): 483 to 681 s each on 16 vCPUs (AMD EPYC)."]}